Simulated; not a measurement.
{"formula": "Pb9TiO11", "space_group": "P4", "property": "effective masses", "method": {"name": "r²SCAN+rVV10 without spin–orbit coupling or phonons, as the bare bands' conductivity masses, averaged over each edge's carriers at 300 K", "program": "The DFT code and BoltzTraP2 26.3.1", "known_error": "In our tests against HSE06 with spin–orbit coupling, r²SCAN's mean masses were 8% off for the electrons of 12 semiconductors and 13% off for the holes of nine, which were mostly too light."}, "notes": ["A carrier's mass is the harmonic mean over directions.", "The distance to the next band is the least at one k-point, among the states within 0.1 eV of the edge.", "Spin–orbit coupling on its heavy atoms can change the masses markedly.", "The calculated cell is nearly 5 copies of a smaller one. That folds the bands, so the next band can be the same one, brought from another wavevector.", "The remaining notes are on the crystal's structure and ground state.", "The gap in r²SCAN+rVV10 is typically 20 to 30% too narrow, by our tests.", "With spin–orbit coupling a gap in r²SCAN+rVV10 is usually too narrow, so it needn't be nearer the real one than the gap without."], "structure": {"cell": {"a": 8.959, "c": 4.741}, "sites": [["Pb", "1a", 0, 0, 0], ["Pb", "4d", 0.1017, 0.3027, 0.5137], ["Pb", "4d", 0.1969, 0.6032, 0.0178], ["Ti", "1b", 0.5, 0.5, 0.7783], ["O", "1b", 0.5, 0.5, 0.1445], ["O", "2c", 0, 0.5, 0.7655], ["O", "4d", 0.1035, 0.8015, 0.756], ["O", "4d", 0.3024, 0.4041, 0.7497]], "relaxed_in": "r²SCAN+rVV10", "starting_structure": "a calculated one from the Alexandria database"}, "values": {"electron_mass_mₑ": 0.49, "electron_masses_by_direction_mₑ": {"in the ab plane": 0.46, "along c": 0.57}, "electron_density_of_states_mass_mₑ": 0.77, "effective_density_of_conduction_states_at_300_K_per_cm3": 1.7e+19, "distance_to_the_next_conduction_band_eV": 0.0, "hole_mass_mₑ": 2.2, "hole_masses_by_direction_mₑ": {"in the ab plane": 2.2, "along c": 2.3}, "hole_density_of_states_mass_mₑ": 3.1, "effective_density_of_valence_states_at_300_K_per_cm3": 1.4e+20, "distance_to_the_next_valence_band_eV": 0.23}, "ground_state": {"method": "r²SCAN+rVV10", "program": "dft", "energy_above_hull_meV_per_atom": 64, "magnetic_order": "none"}, "notes_on_the_results": {"notes": ["Two bands meet at the conduction bottom."]}, "run_times": {"this_property": ["r²SCAN+rVV10 single point with band energies, 6 runs (21 atoms, 24 k-points): from 9 s (bands at 30 k-points) to 56 s (bands at 320 k-points) on 16 vCPUs (AMD EPYC), summing to 3.4 min.", "BoltzTraP2, band interpolation and Boltzmann transport (21 atoms, 5 bands, 331 irreducible k-points): 9 s on 4 vCPUs (AMD EPYC).", "Together these used 55 vCPU-minutes."]}}